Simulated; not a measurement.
{"formula": "Sr2FeRuO6", "space_group": "Fm-3m", "property": "magnetocrystalline anisotropy and orbital moments", "method": {"name": "r²SCAN with spin–orbit coupling, in the projected form, by second variation", "program": "dft", "known_error": "On insulators with first-row d³ or high-spin d⁵ ions in our tests, it missed the measured anisotropy by up to 0.35 meV per magnetic atom. On eight of those in the DFT code, second variation missed by up to 0.13 meV, which was half of that crystal's measured value, and gave the wrong sign for one with a tiny anisotropy. r²SCAN has no unique form for spins that can tilt. On 60 random magnets with small cells, in the DFT code but with older PAW data and coarser k-meshes, the spin–orbit part in its multicollinear form, which we trust less, differed from the projected form's by a median of 21%, and had the other sign for 6. In the projected form, second variation came within 10% of self-consistent runs for 56 of the 58 of those that had both."}, "notes": ["These values belong to the calculated collinear order, which may well not be the real one, and another order would have others.", "With 4d and 5d ions we have set three insulators against measurements, whose sizes are uncertain by a factor of two or three. For SrRu₂O₆ and NaOsO₃ r²SCAN gave the measured easy axis, but a smaller size, by up to about five times, or fifteen with canting left out. For (NH₄)₂ReF₆, with rubidium standing in for its ammonium, it gave about twice the size that a powder's susceptibility suggests, and the other sign.", "The anisotropy is for 0 K, and includes the dipolar energy. We haven't tested the orbital moments against measurements.", "The remaining notes are on the crystal's structure and ground state.", "r²SCAN+U can choose the wrong magnetic order, or give one to a crystal that really has none."], "caution": "The crystal's structure or ground state is in some doubt; see the notes after the results.", "values": {"anisotropy_constant_MJ_per_m3": -0.2, "anisotropy_energy_meV_per_magnetic_atom": -0.075, "easy_plane_at_right_angles_to": "[1 1 −1]", "direction_is_clear_of_the_known_error": false, "orbital_moments_μB": {"spins along [1 1 −1]": {"Fe": 0.018, "Ru": -0.013, "O": 0.004}, "spins along [1 −1 0]": {"Fe": 0.018, "Ru": -0.015, "O": 0.004}}}, "structure": {"cell": {"a": 7.853}, "sites": [["Sr", "8c", 0.25, 0.25, 0.25], ["Fe", "4a", 0, 0, 0], ["Ru", "4b", 0.5, 0.5, 0.5], ["O", "24e", 0.253, 0, 0]], "relaxed_in": "r²SCAN+U (U = 2.5 eV on Fe)", "starting_structure": "a calculated one from the Materials Project"}, "ground_state": {"method": "r²SCAN+U", "program": "dft", "energy_above_hull_meV_per_atom": 0, "magnetic_order": "antiferromagnetic"}, "notes_on_the_results": {"notes": ["In the calculated order, spins are opposed in half of the Fe–Ru pairs at 3.93 Å and in half of the Fe–Fe pairs at 5.55 Å. The real crystal's pattern can be another.", "Spin–orbit coupling is added to the collinear state by second variation. In r²SCAN the spin moments within atomic spheres are Fe ±3.79; Ru ±1.50; O ±0.20 and ±0.02 μB. This calculation leaves out the U, so its moments and gap differ from the ground state's. The magnetic atoms are taken to be those of Fe and Ru. Without spin–orbit coupling, and on a rough k-mesh, the gap is about 1.0 eV.", "The spins come out lying in the plane at right angles to [1 1 −1]. Along [1 1 −1] they cost 0.075 meV per magnetic atom more, so K = −0.197 MJ/m³, to within about 0.002 from the k-points and their smearing. In our tests on insulators semilocal functionals have missed by as much as this K, so which direction is easiest is in some doubt. The order has less symmetry than the crystal, and this is for the domain whose spins are reversed by the shortest step along [110] and kept by that along [011].", "In meV per magnetic atom, the energy along [1 −1 0] less that along [1 1 −1] is made of −0.041 from spin–orbit coupling in second variation and −0.033 from the dipolar fields between the atoms (without a sample's shape). Half the change in each element's spin–orbit energy is Sr −0.002, Fe +0.000, Ru −0.040, O −0.001. That splits what two elements cause together equally between them, and would add up to the first part if second order were exact.", "Orbital moments are means over a site's atoms, projected on orthogonalised (Löwdin) atomic orbitals, in second variation, and positive where parallel to the atom's spin.", "The dipolar part is summed over the spin density of the run without spin–orbit coupling. It leaves out each atom's field on itself, taking an atom to be all the points that lie nearest to it.", "In its projected form, r²SCAN sees the spin density only along the direction that is being tested, so a tilt of the spins away from that direction has no exchange field.", "The finest k-mesh has 256 points, with a smearing of 0.05 eV. The directions are compared by their free energies at that smearing. The PAW data and the cutoff, of 594 eV, are the defaults of the DFT code.", "The remaining notes are on the crystal's structure and ground state.", "In its magnetic order, a distortion shifts atoms by up to 0.03 Å, which is averaged out in the structure that is given.", "The crystal has moments on Ru, which has no U, and in our tests on such compounds the gap in r²SCAN+U was typically a third of HSE06's.", "The ground state leaves out spin–orbit coupling, which is strong on Ru, and can change or remove the moments, and with them the order and any gap."]}, "run_times": {"this_property": ["r²SCAN single point (20 atoms, 32 k-points, spin-polarised): 19 s on 4 vCPUs (Intel Xeon).", "NumPy and SciPy, dipolar sum over the spin density: 15 s on 4 vCPUs (Intel Xeon).", "r²SCAN single point with force-theorem magnetic anisotropy, continued from the converged state, 2 runs (20 atoms, 32 k-points, spin-polarised): 53 s and 2.3 min (256-point k-mesh for the non-self-consistent bands) on 4 vCPUs (Intel Xeon).", "Together these used 15 vCPU-minutes."]}}